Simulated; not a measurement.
{"formula": "FeSi", "space_group": "Pm-3m", "property": "lattice thermal conductivity", "of": {"temperature_K": 300}, "method": {"name": "the phonons' Boltzmann equation with three-phonon, four-phonon and isotope scattering but none by electrons, and wave-like tunnelling between branches, on forces from r²SCAN", "program": "The DFT code, phono3py 4.13 and FourPhonon 1.3, with our own scripts for the force constants", "known_error": "In our test on six metals, against the lattice's part in published calculations that have the electrons' scattering, three came within 15% and three were about 2 to 4 times too high, and four carbides and nitrides that we checked for their high values were 4 to 9 times too high."}, "notes": ["The conductivity is a mean over directions, for the perfect lattice as it is at 0 K, whether or not that survives to this temperature.", "The force constants were fitted to the forces in 72 randomly displaced supercells, without the long-range forces of Born charges, which need a gap.", "In r²SCAN the crystal has no gap, or one of under 0.1 eV. Heat that electrons carry, which is most of a good metal's, is left out, and so is their scattering of phonons. In our test, InAs, InSb and black phosphorus, whose calculated gaps are under 0.1 eV, came within 13% of their measured conductivities. Cu, TiC and θ-TaN came within 15% of the lattice's part in published calculations that have that scattering, but W was 4 times as high. Al was about 2 to 3.5 times as high as published even without it. TiN, HfN, TaC and NbC, which were checked for their high values, were 4 to 9 times as high as published lattice parts.", "The strongest bonds set the cubic forces' share, which says little of a loosely held atom.", "The carriers' medians are weighted by the heat that each mode carries, and that of the free path needn't be the product of the other two. These medians follow whichever modes still carry the heat, so more scattering can raise them.", "Branches are counted from the lowest at each wavevector.", "The phonons' mesh has 9,261 wavevectors, and a listed mode's share of the heat is that of all its equivalent wavevectors together. The modes nearest Γ also stand for the longer waves that the mesh misses, so their shares, and those of the lowest frequencies, depend on the mesh.", "The grains' walls are taken to scatter every phonon.", "The heat capacity and the diffusivity too are the vibrations' alone.", "The supercells' electrons are smeared by 0.2 eV, which weakens any anomaly that comes from the Fermi surface.", "Wavevectors q are in the reciprocal axes of the conventional cell.", "The remaining notes are on the crystal's structure and ground state.", "r²SCAN puts the magnetic metals Cr, Fe and Co too low in energy beside many of their compounds, so one that has been made can seem unstable, most of all where that element is among its competing phases."], "structure": {"cell": {"a": 2.727}, "sites": [["Fe", "1a", 0, 0, 0], ["Si", "1b", 0.5, 0.5, 0.5]], "relaxed_in": "r²SCAN", "starting_structure": "a calculated one from the Materials Cloud three-dimensional crystals database, as copied in the data set Massive Atomic Diversity"}, "values": {"conductivity_W_per_m_K": 42, "isotopically_pure_conductivity_W_per_m_K": 45, "conductivity_in_100_nm_grains_W_per_m_K": 31, "lattice_thermal_diffusivity_mm2_per_s": 13, "isochoric_heat_capacity_MJ_per_m3_K": 3.38, "heat_carriers": {"median_free_path_nm": 25, "median_speed_km_per_s": 3.8, "median_lifetime_ps": 6.4, "percent_of_heat_capacity_that_carries_half_the_heat": 10}, "frequency_below_which_heat_is_carried_cm-1": {"50%": 230, "90%": 313}, "percent_of_heat_by_frequency_cm-1": {"0 to 50": 9, "50 to 100": 6, "100 to 150": 9, "150 to 200": 14, "200 to 250": 24, "250 to 300": 24, "300 to 350": 9, "350 to 400": 4, "over 400": 2}, "percent_of_heat_by_branch": {"1": 20, "2": 33, "3": 37, "4": 4, "5": 3, "6": 2}, "modes_that_carry_the_most_heat": [{"branch": 3, "at": "q = (1/21, 0, 0)", "equivalent_wavevectors": 6, "frequency_cm-1": 50, "speed_km_per_s": 8.5, "lifetime_ps": 110, "percent_of_heat": 4.6}, {"branch": 2, "at": "q = (1/21, 1/21, 0)", "equivalent_wavevectors": 12, "frequency_cm-1": 40, "speed_km_per_s": 4.9, "lifetime_ps": 65, "percent_of_heat": 1.5}, {"branch": 3, "at": "q = (1/21, 1/21, 0)", "equivalent_wavevectors": 12, "frequency_cm-1": 67, "speed_km_per_s": 7.9, "lifetime_ps": 18, "percent_of_heat": 1.2}, {"branch": 3, "at": "q = (5/21, 2/21, 1/21)", "equivalent_wavevectors": 48, "frequency_cm-1": 238, "speed_km_per_s": 6.0, "lifetime_ps": 8.3, "percent_of_heat": 0.9}, {"branch": 3, "at": "q = (2/21, 1/21, 0)", "equivalent_wavevectors": 24, "frequency_cm-1": 106, "speed_km_per_s": 7.8, "lifetime_ps": 8.2, "percent_of_heat": 0.8}, {"branch": 3, "at": "q = (4/21, 2/21, 1/21)", "equivalent_wavevectors": 48, "frequency_cm-1": 203, "speed_km_per_s": 6.6, "lifetime_ps": 6.0, "percent_of_heat": 0.8}, {"branch": 3, "at": "q = (1/7, 2/21, 1/21)", "equivalent_wavevectors": 48, "frequency_cm-1": 168, "speed_km_per_s": 6.9, "lifetime_ps": 4.7, "percent_of_heat": 0.7}, {"branch": 3, "at": "q = (4/21, 1/7, 1/21)", "equivalent_wavevectors": 48, "frequency_cm-1": 220, "speed_km_per_s": 6.2, "lifetime_ps": 6.0, "percent_of_heat": 0.7}], "heat_capacity_weighted_anharmonic_linewidth_percent_of_frequency": 0.54, "cubic_forces_at_classical_thermal_displacements_percent_of_harmonic": 13, "four_phonon_percent_of_heat_carrying_phonons_scattering": 7, "tunnelling_percent_of_conductivity": 0}, "measured": ["Measured on FeSi (P213): thermal conductivity 10.13 W/(m K) (293 K).", "Measured on FeSi (P213): thermal conductivity 10 W/(m K) (298 K).", "Measured on FeSi (P213): thermal conductivity 10.1 W/(m K) (293 K)."], "ground_state": {"method": "r²SCAN", "program": "dft", "energy_above_hull_meV_per_atom": 7, "magnetic_order": "none"}, "notes_on_the_results": {"notes": ["The conductivity would be 12% higher without four-phonon scattering, and 8% lower in the relaxation-time approximation.", "Our own correction for the longest sound waves, which phono3py's mesh samples poorly, gives 4% of the conductivity.", "A separate calculation of its harmonic spectrum, by frozen waves, found no imaginary mode at its own wavevectors.", "The remaining notes are on the crystal's structure and ground state.", "The crystal lies 7 meV per atom above another structure of this formula, one from the Materials Project in space group P2_13."]}, "run_times": {"this_property": ["Drawing of randomly displaced supercells: 1 s on 4 vCPUs (AMD EPYC).", "r²SCAN single point, 68 runs: from 7 s (24 atoms, 72 k-points) to 48 s (30 atoms, 180 k-points) on 16 vCPUs, summing to 15 min.", "r²SCAN single point, 8 runs: from 15 s (18 atoms, 4×4×4 k-mesh) to 23 s (20 atoms, 4×4×4 k-mesh) on 4 vCPUs (AMD EPYC), summing to 2.6 min.", "phono3py and FourPhonon, phonon Boltzmann transport with three-phonon scattering and randomly sampled four-phonon processes, after a fit of force constants to given forces (2 atoms, 9,261 three-phonon q-points): 3.2 min on 16 vCPUs (AMD EPYC).", "Together these used 5.1 vCPU-hours."]}}